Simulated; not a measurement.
{"formula": "BiCuO2", "space_group": "P2_1/m", "property": "surface energy and band edges", "of": {"face": "(0 0 1)", "termination": "O, with Bi at 0.18 Å beneath it as cut"}, "method": {"name": "r²SCAN+rVV10 on a slab, with HSE06 for the band edges that are marked so", "program": "dft", "known_error": "In our tests on ten faces, ionisation energies were on average 0.4 eV off in HSE06 and 0.8 in r²SCAN, and up to 1.1 and 1.7 too low (MgO), and seven faces' affinities 0.3 and 0.4 eV off on average, and up to 0.9 and 1.2; the surface energy is untested."}, "notes": ["Layers, chains or molecules can stay where the learned potential left them, with forces under the limit, so the outer atoms' moves are unsure.", "The cut breaks only long contacts, 9.3 Bi–O (2.71 Å) per nm², for the two new faces together.", "The slab is bare and stoichiometric. A learned potential (PET-OMat) chose its cut and starting positions, from which r²SCAN+rVV10 relaxed it, with its middle held. A reconstruction may have been missed.", "The remaining notes are on the crystal's structure and ground state.", "r²SCAN binds monovalent Cu in oxides too weakly against divalent Cu and the metal, by about 0.1 eV for each Cu atom in our test against measurement. So it makes Cu₂O unstable against CuO and Cu, though the real one is stable.", "r²SCAN+rVV10 puts Cu's and Ag's filled d levels too high, so such a compound's gap is typically 0.8 to 1.5 eV too narrow, and can close."], "caution": "The crystal's structure or ground state is in some doubt; see the notes after the results.", "structure": {"cell": {"a": 6.019, "b": 3.559, "c": 6.624, "beta": 117.71}, "sites": [["Bi", "2e", 0.0864, 0.25, 0.2723], ["Cu", "2e", 0.4667, 0.25, 0.8393], ["O", "2e", 0.1248, 0.25, 0.6964], ["O", "2e", 0.7994, 0.25, 0.9205]], "relaxed_in": "r²SCAN+rVV10", "starting_structure": "a calculated one from the Materials Project", "slab": {"atoms": 32, "thickness_A": 23.5, "surface_cell": {"a": 3.56, "b": 6.02, "gamma": 90.0}}}, "values": {"surface_energy_J_per_m2": 0.34, "ionisation_energy_eV": 4.46, "electron_affinity_eV": 3.48, "ionisation_energy_hse06_eV": 5.03, "electron_affinity_hse06_eV": 3.2, "gap_at_face_eV": 0.98, "tensile_surface_stress_averaged_over_directions_N_per_m": 0.3, "outer_atoms_move_out_from_slab_middle_A": {"O": -0.01}}, "ground_state": {"method": "r²SCAN+rVV10", "program": "dft", "energy_above_hull_meV_per_atom": 63, "magnetic_order": "none"}, "notes_on_the_results": {"notes": ["The values leave out spin–orbit coupling, which takes the crystal's gap from 0.98 to 0.91 eV, and can move both band edges.", "The remaining notes are on the crystal's structure and ground state.", "Learned potentials relaxed some other structures of this formula and put them higher, and DFT didn't calculate them, so one may still be lower."]}, "run_times": {"this_property": ["The learned potential PET-OMat, first guess at the structure, which DFT may not use (8 atoms): 12 s on 4 vCPUs (AMD EPYC).", "The learned potential PET-OMat, screening and relaxations of candidate slabs, 3 runs (at most 128 atoms): from 38 s (1 face) to 3.3 min (12 faces) on 16 vCPUs (AMD EPYC), summing to 4.9 min.", "r²SCAN+rVV10 relaxation in a fixed cell, 6 runs (cell with vacuum): from 9 s (32 atoms, 15 k-points, 2 steps) to 46 s (64 atoms, 9 k-points, 6 steps) on 16 vCPUs (AMD EPYC), summing to 2.1 min.", "r²SCAN+rVV10 single point, 7 runs (cell with vacuum): from 12 s (24 atoms, 24 k-points) to 25 s (64 atoms, 9 k-points) on 16 vCPUs (AMD EPYC), summing to 1.9 min.", "r²SCAN+rVV10 single point, 5 runs: from 8 s (8 atoms, 120 k-points) to 17 s (24 atoms, 8 k-points, cell with vacuum) on 4 vCPUs (AMD EPYC), summing to 57 s.", "r²SCAN+rVV10 single point with band energies, 3 runs (cell with vacuum): from 27 s (40 atoms, 16 k-points, bands at 20 k-points) to 50 s (64 atoms, 9 k-points, bands at 20 k-points) on 16 vCPUs (AMD EPYC), summing to 1.8 min.", "r²SCAN+rVV10 single point with band energies, 2 runs (8 atoms, bands at 1 k-point): 7 s (60 k-points) and 10 s (128 k-points) on 4 vCPUs (AMD EPYC).", "HSE06 single point with band energies (8 atoms, 128 k-points, bands at 2 k-points): 21 s on 16 vCPUs (AMD EPYC).", "HSE06 single point, 3 runs (cell with vacuum): from 23 s (24 atoms, 4 k-points) to 59 s (40 atoms, 4 k-points) on 16 vCPUs (AMD EPYC), summing to 2.0 min.", "Together these used 3.6 vCPU-hours.", "These runs were for 3 cuts of its faces together."]}}